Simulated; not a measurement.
{"formula": "K3ScSb2Se6", "space_group": "C2/m", "property": "band gap", "method": {"name": "HSE06, without phonons or spin–orbit coupling, but for the values that name the coupling", "program": "dft", "known_error": "In our tests on 150 semiconductors to which it gave 1 to 4 eV, HSE06 missed the measured gap by 0.3 eV on average, and was up to about 1 eV too narrow in ionic ones."}, "notes": ["The change that spin–orbit coupling makes to the gap is from HSE06 made self-consistent with it.", "In our tests on 16 gaps under 4 eV, HSE06 with the coupling was 0.2 eV narrower than measured on average, and it can be 1 eV narrower in an ionic crystal.", "Coordinates of k are in the reciprocal axes of the conventional cell."], "values": {"band_gap_eV": 1.81, "gap_type": "indirect", "valence_top_at": "zone-boundary point k = (0.5, 0.5, 0)", "conduction_bottom_at": "zone-boundary point k = (0, 0, 0.5)", "least_direct_gap_eV": 1.87, "least_direct_gap_at": "zone-boundary point k = (0, 0, 0.5)", "band_gap_with_spin_orbit_eV": 1.74, "least_direct_gap_with_spin_orbit_eV": 1.81}, "structure": {"cell": {"a": 7.153, "b": 12.386, "c": 7.893, "beta": 107.6}, "sites": [["K", "2a", 0, 0, 0], ["K", "4g", 0, 0.3283, 0], ["Sc", "2d", 0, 0.5, 0.5], ["Sb", "4h", 0, 0.1661, 0.5], ["Se", "4i", 0.2493, 0, 0.7053], ["Se", "8j", 0.2275, 0.3403, 0.7034]], "relaxed_in": "r²SCAN+rVV10", "starting_structure": "a calculated one from the Alexandria database"}, "ground_state": {"method": "r²SCAN+rVV10", "program": "dft", "energy_above_hull_meV_per_atom": 13, "band_gap_eV": 1.53, "band_gap_with_spin_orbit_eV": 1.47, "magnetic_order": "none"}, "run_times": {"this_property": ["HSE06 single point with band energies, 2 runs (12 atoms): 12 s (18 k-points, bands at 1 k-point) and 26 s (30 k-points, bands at 5 k-points) on 16 vCPUs (Intel Xeon).", "HSE06+SOC single point with band energies (12 atoms, 18 k-points, bands at 1 k-point): 80 s on 32 vCPUs (Intel Xeon).", "Together these used 53 vCPU-minutes."]}}